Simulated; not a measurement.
{"formula": "Hf3Pt12Ga", "space_group": "P4/mmm", "property": "orbital make-up of the electronic states", "method": {"name": "r²SCAN, with Löwdin's projections of the states", "program": "our DFT code", "known_error": "In our tests on 61 crystals, our DFT code and VASP agreed within 0.05 eV on a centre and 1 point on a share nine times in ten, but another choice of orbitals often changes a share by 10 to 60% of itself, and typically moves a centre by 0.1 eV, or by 0.3 for an early metal's d and 0.7 for a metal's p."}, "notes": ["Our DFT code projects the states on free atoms' orbitals, made orthogonal by Löwdin's method, and our own script averages over energy, so counts and shares are approximate.", "A shell's centre is the mean energy of the middle 80% of its filled states, over all its element's atoms, and its marks are the means around their 10% and 90% points. Its count includes its share of the bonds, so a formally empty shell has one too.", "Energies are from the Fermi level, and states are counted down to −12 eV, or −17 for Hf 5d, Ga 4s and Ga 4p. A shell may have gaps between its marks, so its centre is a mean and needn't be a level. Weight in a distant band can pull a mark far out, and the centre too.", "Densities of states are of both spins, and are converged to about 5%, except beside narrow peaks and in dips. Those at the Fermi level are averaged over about 0.1 eV, so beside a steep edge they take in its tail.", "The rest of the states lies in shells that aren't named, such as most elements' outer s, or in no orbital, as between the atoms. Most metals' empty p shells aren't projected on, so their neighbours' counts and shares take in part of that weight.", "These states are calculated without spin–orbit coupling, which would split Hf 5d and Pt 5d."], "values": {"filled_shells": {"Hf 5d": {"electrons_per_atom": 2.9, "centre_eV": -4.05, "lower_mark_eV": -6.6, "upper_mark_eV": -1.3}, "Pt 5d": {"electrons_per_atom": 9.0, "centre_eV": -3.71, "lower_mark_eV": -6.1, "upper_mark_eV": -1.3}, "Ga 4s": {"electrons_per_atom": 1.3, "centre_eV": -6.91, "lower_mark_eV": -9.8, "upper_mark_eV": -1.4}, "Ga 4p": {"electrons_per_atom": 2.1, "centre_eV": -4.95, "lower_mark_eV": -7.7, "upper_mark_eV": -1.6}}, "states_at_the_fermi_level_per_eV_per_atom": 0.29, "mean_states_per_eV_per_atom_in_ranges_from_the_fermi_level": {"−1.5 to 0 eV": 0.65, "−0.3 to 0 eV": 0.41, "0 to 0.3 eV": 0.19, "0 to 1.5 eV": 0.32}, "shares_at_the_fermi_level_percent": {"Pt 5d": 89, "Hf 5d": 3, "Ga 4p": 1, "the rest": 6}, "states_at_the_fermi_level_per_eV_per_atom_of_its_element": {"Hf 5d": 0.052, "Pt 5d": 0.34, "Ga 4s": 0.015, "Ga 4p": 0.063}}, "structure": {"cell": {"a": 3.989, "c": 15.892}, "sites": [["Hf", "1a", 0, 0, 0], ["Hf", "2g", 0, 0, 0.255], ["Pt", "1c", 0.5, 0.5, 0], ["Pt", "1d", 0.5, 0.5, 0.5], ["Pt", "2h", 0.5, 0.5, 0.2521], ["Pt", "4i", 0, 0.5, 0.1262], ["Pt", "4i", 0, 0.5, 0.3775], ["Ga", "1b", 0, 0, 0.5]], "relaxed_in": "r²SCAN", "starting_structure": "a calculated one from the Alexandria database"}, "ground_state": {"method": "r²SCAN", "program": "our DFT code", "energy_above_hull_meV_per_atom": 0, "magnetic_order": "none"}, "notes_on_the_results": {"notes": ["Within 1.5 eV of the Fermi level the density of states, per eV and atom and averaged over about 0.1 eV, is highest (1.38) at +1.45 eV. Within 1.5 eV of the Fermi level it is lowest (0.050) at +0.40 eV."]}, "run_times": {"this_property": ["Our DFT code, r²SCAN single point with density of states (16 atoms, 243 k-points, 1,445-point k-mesh for the density of states): 32 s on 16 vCPUs (AMD EPYC)."]}}